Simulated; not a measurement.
{"material": "YCu2Ge2", "space_group": "I4/mmm (139)", "method": "Plane-wave PAW DFT in our DFT code, on a perfect, fully ordered crystal, which may really be disordered, or stable only at another pressure or temperature. The main method, r²SCAN, relaxed it at 0 K within its space group, and searched its primitive cell for a lower electronic or magnetic state. Its Fermi surface is in r²SCAN, PBEsol, LAK (the meta-GGA of Lebeda, Aschebrock and Kümmel), HSE06 and r²SCAN with spin–orbit coupling, all from that structure and any moments, with no further search. Spin–orbit coupling is left out unless it's named. The interpolated bands were cut into sheets at a row of energies, for a thermal mean at 295 K, and Chambers's formula was summed over the electrons' semiclassical orbits on them, without magnetic breakdown. Except in any section on phonons, the scattering isn't calculated. Every state is assumed to have either the same mean free path λ or the same relaxation time, whose size then cancels from the weak-field Hall coefficient.", "definitions": "The Hall tensor R is that of E = (R B) × J, and is negative for electrons. Its mean is a third of its trace. The Hall density is 1/|eR|, from that mean, and counts the carriers only for a single round pocket. ρλ is the resistivity times an equal path, and its mean is that of the mean conductivity. The Hall mobility is the size of the mean R over the mean resistivity, so in an anisotropic metal it mixes directions. It's left out where the anisotropy is extreme, or puts it above the mobility for every choice of axes. The ballistic conductance is per area of the named plane. x lies along a, y in the plane of a and b, and z at right angles to both.", "tests": "Our tests, as shares of a Hall tensor's largest component (or of 0.5e-10 m³/C, if that is more), for assumed scattering: in the main method, finer meshes and sheets moved about 4,000 metals' tensors at 0 K by a median 0.3%, about one in 100 by over 10%, and the worst by 56%. Our own sum over the triangles stands in for the orbits where the usual sheets failed, where ρλ differs over tenfold between directions, or where the tensors at 0 and 295 K lie very far apart. In PBEsol, VASP with BoltzTraP2 repeated 131 cells of up to 8 atoms within a median 2.5% for equal paths and 5% for equal times, though a tenth were over about 20% off, and the worst 73%. The finer settings moved the mean transverse magnetoresistance at 100 T nm by a median 0.3% of itself and up to 20%, where it's over 0.001%. HSE06's k-mesh is twice as coarse as the others', and neither it nor the phonons' meshes were tested.", "lab_check": "Our Hall coefficients missed their lab check, which was fixed beforehand for equal paths. In 15 nonmagnetic compounds at room temperature, two of them silicides and none an aluminide, the main method's differed from the measured ones by a median 59%, with one sign wrong, and 5 of 14 elements' signs were wrong too. For equal times the compounds' differed by 57%, with no sign wrong. With the phonons' own scattering they differed by 39%, with no sign wrong, in the 14 that gave a value. Most of the measurements are of films or were read off figures, and three doubtful ones were left out. Other studies of three of our worst misses, which we looked for only afterwards, differ from those used by up to tenfold and lie nearer to ours, so these figures may overstate our errors up to twofold.", "series": ["Crystals in I4/mmm with 2 Cu, 2 Ge and 1 X in the primitive cell: Hall coefficients", "Crystals in I4/mmm with 2 Ge, 1 Y and 2 X in the primitive cell: Hall coefficients"], "with_the_phonons'_scattering": "Its phonons weren't calculated, so its stability is unchecked too.", "Hall_coefficient_at_295_K_for_assumed_scattering_1e-10_m3_C": {"r²SCAN": {"equal_mean_free_paths": {"field along a": 4.39, "field along c": 1.6, "mean": 3.46}, "equal_relaxation_times": {"field along a": 1.08, "field along c": 0.076, "mean": 0.746}}, "PBEsol": {"equal_mean_free_paths": {"field along a": 4.14, "field along c": 2.0, "mean": 3.43}, "equal_relaxation_times": {"field along a": 1.61, "field along c": 0.577, "mean": 1.26}}, "LAK": {"equal_mean_free_paths": {"field along a": 4.23, "field along c": 1.35, "mean": 3.27}, "equal_relaxation_times": {"field along a": 1.05, "field along c": -0.059, "mean": 0.682}}, "HSE06": {"equal_mean_free_paths": {"field along a": 3.91, "field along c": 0.915, "mean": 2.91}, "equal_relaxation_times": {"field along a": 0.87, "field along c": -0.242, "mean": 0.499}}, "r²SCAN with spin–orbit coupling": {"equal_mean_free_paths": {"field along a": 4.39, "field along c": 1.59, "mean": 3.46}, "equal_relaxation_times": {"field along a": 1.08, "field along c": 0.07, "mean": 0.742}}}, "its_mean_for_equal_paths": {"sign": "All 5 methods with a value have it positive, though they share that assumption.", "range_across_methods_1e-10_m3_C": 0.55, "as_percent_of_their_mean_size": 17.0}, "from_that_mean": {"r²SCAN": {"sign": "as of holes", "Hall_density_1e22_per_cm3": 1.81, "Hall_density_per_atom": 0.301, "Hall_mobility_for_each_nm_of_path_cm2_V_s": 1.93}, "PBEsol": {"sign": "as of holes", "Hall_density_1e22_per_cm3": 1.82, "Hall_density_per_atom": 0.304, "Hall_mobility_for_each_nm_of_path_cm2_V_s": 2.03}, "LAK": {"sign": "as of holes", "Hall_density_1e22_per_cm3": 1.91, "Hall_density_per_atom": 0.318, "Hall_mobility_for_each_nm_of_path_cm2_V_s": 1.78}, "HSE06": {"sign": "as of holes", "Hall_density_1e22_per_cm3": 2.15, "Hall_density_per_atom": 0.358, "Hall_mobility_for_each_nm_of_path_cm2_V_s": 1.57}, "r²SCAN with spin–orbit coupling": {"sign": "as of holes", "Hall_density_1e22_per_cm3": 1.8, "Hall_density_per_atom": 0.301, "Hall_mobility_for_each_nm_of_path_cm2_V_s": 1.93}}, "by_band_in_r²SCAN_for_equal_paths": {"about": "The bands near the Fermi level, upwards in energy, but for those with next to no part. Two that a screw axis sticks together on a face of the zone count as one.", "bands": [{"percent_of_the_conductivity": 31.5, "part_of_the_mean_Hall_coefficient_1e-10_m3_C": 3.61}, {"percent_of_the_conductivity": 68.5, "part_of_the_mean_Hall_coefficient_1e-10_m3_C": -0.156}]}, "magnetoresistance": {"about": "The rise of the resistivity in a field, in % and to no finer than 0.001, for equal paths. It depends only on the field times the path. A mean is over fields and currents along x, y and z. These values have no lab check.", "transverse_mean": {"r²SCAN": {"100 T nm": 0.92, "1000 T nm": 25.0}, "PBEsol": {"100 T nm": 0.91, "1000 T nm": 26.0}, "LAK": {"100 T nm": 0.87, "1000 T nm": 24.0}, "HSE06": {"100 T nm": 0.8, "1000 T nm": 23.0}, "r²SCAN with spin–orbit coupling": {"100 T nm": 0.92, "1000 T nm": 25.0}}, "longitudinal_mean": {"r²SCAN": {"100 T nm": 0.66, "1000 T nm": 17.0}, "PBEsol": {"100 T nm": 0.69, "1000 T nm": 20.0}, "LAK": {"100 T nm": 0.6, "1000 T nm": 15.0}, "HSE06": {"100 T nm": 0.5, "1000 T nm": 14.0}, "r²SCAN with spin–orbit coupling": {"100 T nm": 0.66, "1000 T nm": 17.0}}, "in_r²SCAN_at_100_T_nm": {"field along x": {"current along x": 0.54, "current along y": 0.63, "current along z": 1.6}, "field along y": {"current along x": 0.63, "current along y": 0.54, "current along z": 1.6}, "field along z": {"current along x": 0.49, "current along y": 0.49, "current along z": 0.91}}}, "Fermi_surface": {"r²SCAN": {"rho_lambda_1e-16_ohm_m2": {"along a": 18.4, "along c": 16.8, "mean": 17.9}, "mean_speed_1e5_m_s": 8.37, "ballistic_conductance_1e15_S_m2": {"(001)": 0.414, "(100)": 0.418, "(110)": 0.403, "(101)": 0.421, "(111)": 0.407}}, "PBEsol": {"rho_lambda_1e-16_ohm_m2": {"along a": 17.9, "along c": 15.2, "mean": 16.9}, "mean_speed_1e5_m_s": 8.14, "ballistic_conductance_1e15_S_m2": {"(001)": 0.454, "(100)": 0.434, "(110)": 0.422, "(101)": 0.44, "(111)": 0.426}}, "LAK": {"rho_lambda_1e-16_ohm_m2": {"along a": 18.7, "along c": 17.9, "mean": 18.4}, "mean_speed_1e5_m_s": 8.44, "ballistic_conductance_1e15_S_m2": {"(001)": 0.394, "(100)": 0.411, "(110)": 0.394, "(101)": 0.412, "(111)": 0.398}}, "HSE06": {"rho_lambda_1e-16_ohm_m2": {"along a": 18.7, "along c": 18.2, "mean": 18.5}, "mean_speed_1e5_m_s": 9.76, "ballistic_conductance_1e15_S_m2": {"(001)": 0.389, "(100)": 0.409, "(110)": 0.393, "(101)": 0.411, "(111)": 0.397}}, "r²SCAN with spin–orbit coupling": {"rho_lambda_1e-16_ohm_m2": {"along a": 18.5, "along c": 16.9, "mean": 17.9}, "mean_speed_1e5_m_s": 8.36, "ballistic_conductance_1e15_S_m2": {"(001)": 0.413, "(100)": 0.418, "(110)": 0.402, "(101)": 0.421, "(111)": 0.407}}}, "at_0_K": {"Hall_coefficient_1e-10_m3_C": {"r²SCAN": {"equal_mean_free_paths": {"field along a": 4.82, "field along c": 1.94, "mean": 3.86}, "equal_relaxation_times": {"field along a": 1.06, "field along c": 0.064, "mean": 0.731}}}, "largest_change_of_a_component_with_finer_meshes_and_sheets_in_r²SCAN": {"equal_mean_free_paths": {"1e-10_m3_C": 0.009, "percent_of_the_largest_component": 0.2}, "equal_relaxation_times": {"1e-10_m3_C": 0.003, "percent_of_the_largest_component": 0.3}}}, "copper_calculated_likewise": {"Hall_coefficient_at_295_K_1e-10_m3_C": {"with_the_phonons'_scattering": {"r²SCAN": -0.399, "PBEsol": -0.389, "RPBE": -0.477}, "equal_mean_free_paths": {"r²SCAN": -0.357, "PBEsol": -0.358, "LAK": -0.35, "HSE06": -0.375}, "equal_relaxation_times": {"r²SCAN": -0.452, "PBEsol": -0.453, "LAK": -0.444, "HSE06": -0.472}}, "transverse_magnetoresistance_at_100_T_nm_percent": {"r²SCAN": 0.027, "PBEsol": 0.027, "LAK": 0.027, "HSE06": 0.028}}, "structure_in_r²SCAN": {"conventional_cell": {"lengths_A": [4.0341, 4.0341, 10.2494], "angles_deg": [90.0, 90.0, 90.0]}, "primitive_vectors_A": [[-2.017, 2.017, 5.1247], [2.017, -2.017, 5.1247], [2.017, 2.017, -5.1247]], "fractional_sites": [["Y", 0.0, 0.0, 0.0], ["Cu", 0.75, 0.25, 0.5], ["Cu", 0.25, 0.75, 0.5], ["Ge", 0.3803, 0.3803, 0.0], ["Ge", 0.6197, 0.6197, 0.0]]}, "run_times": ["r²SCAN relaxation of the crystal, with a search for lower electronic states, in our DFT code (5 atoms): 188 s on 32 vCPUs (AMD EPYC).", "r²SCAN Fermi sheets at 295 K, with their orbits in a magnetic field, in our DFT code (5 atoms): 127 s on 16 vCPUs (Intel Xeon).", "r²SCAN Fermi sheets at 0 K, with their orbits in a magnetic field, in our DFT code, 2 runs (5 atoms): 35 to 75 s each on 16 vCPUs (Intel Xeon).", "PBEsol Fermi sheets at 295 K, with their orbits in a magnetic field, in our DFT code (5 atoms): 42 s on 16 vCPUs (AMD EPYC).", "LAK Fermi sheets at 295 K, with their orbits in a magnetic field, in our DFT code (5 atoms): 48 s on 16 vCPUs (Intel Xeon).", "HSE06 Fermi sheets at 295 K, with their orbits in a magnetic field, in our DFT code (5 atoms): 69 s on 16 vCPUs (AMD EPYC).", "r²SCAN with spin–orbit coupling Fermi sheets at 295 K, with their orbits in a magnetic field, in our DFT code (5 atoms): 143 s on 16 vCPUs (Intel Xeon)."]}